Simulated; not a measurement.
{"formula": "Mg4TiN4", "space_group": "P-1", "property": "vacancy", "of": {"defect": "Mg vacancy", "site": ["Mg", "2i", 0.2548, 0.7401, 0.5028], "charge": 0}, "method": {"name": "r²SCAN supercell, relaxed in a fixed cell", "program": "dft", "known_error": "In 25 pure metals the vacancy's energy was 0.3 eV from the measured one on average and up to 1.1 eV off, and five vacancies other than O's in compounds with a gap were 0.2 to 1.1 eV too low; no alloy or metallic compound was checked, and of magnetic compounds only two oxides, whose O vacancies were 0.3 and 0.9 eV too high."}, "notes": ["It is in a supercell of 72 atoms that repeats every 10.2 Å.", "In the compound the chemical potential of Mg is at most its element's, and wherever it is lower, the vacancy costs less by as much.", "Only the neutral defect was calculated, though in a crystal with a gap a charged one may cost less.", "An element's sites are numbered in the order in which the structure lists them.", "The remaining notes are on the crystal's structure and ground state.", "The gap in r²SCAN is typically 20 to 30% too narrow, by our tests."], "caution": "Some of these results are doubtful; see the notes after them.", "structure": {"cell": {"a": 5.424, "b": 5.443, "c": 8.218, "alpha": 70.68, "beta": 83.59, "gamma": 68.87}, "sites": [["Mg", "2i", 0.2267, 0.3235, 0.2957], ["Mg", "2i", 0.2366, 0.5549, 0.9259], ["Mg", "2i", 0.242, 0.9793, 0.0867], ["Mg", "2i", 0.2548, 0.7401, 0.5028], ["Ti", "2i", 0.2222, 0.1072, 0.7301], ["N", "2i", 0.0063, 0.9148, 0.696], ["N", "2i", 0.01, 0.309, 0.8792], ["N", "2i", 0.3404, 0.3196, 0.5267], ["N", "2i", 0.4929, 0.8088, 0.8915]], "relaxed_in": "r²SCAN", "starting_structure": "a calculated one from the Materials Project"}, "values": {"formation_energy_with_its_atom_put_in_its_element_eV": 5.46, "the_same_with_no_atom_moved_eV": 6.47, "element_as": "hcp Mg (space group P6_3/mmc)", "change_of_net_moment_muB": 0.0}, "ground_state": {"method": "r²SCAN", "program": "dft", "energy_above_hull_meV_per_atom": 34, "magnetic_order": "none"}, "notes_on_the_results": {"notes": ["Of the sites that DFT relaxed, the cheapest is Mg4.", "Relaxing moves the nearest atoms: 4 N by 0.19 to 0.41 Å outwards. The distances that shorten by 0.4 Å or more, to under 3.6 Å, are 1 N–N from 3.43 to 2.95 Å and 1 N–N from 3.50 to 3.05 Å.", "Some of its spins oppose each other, with up to 0.5 μB on one atom. The crystal's gap in r²SCAN is 2.23 eV, and the vacancy leaves 2.0 empty states in it, about 0.9 eV above the valence band. Its filled levels lie up to about 0.1 eV above the valence band.", "Many real oxides, nitrides and halides trap a hole on one or two anions beside a cation's vacancy, and a functional without exact exchange tends to spread it. So such a vacancy's empty levels may lie much deeper in the gap, and nothing here shows that it is a shallow acceptor.", "A learned potential (PET-OMat) gave DFT its first guesses. It also pushed the atoms around this vacancy to look for other minima, and the lowest that it reached in that way led DFT to a higher form. From the undistorted crystal, DFT reached the same energy. 12 further starting structures for DFT, on three of the sites, had a new bond between two of the vacancy's anions. Those gave no clearly lower form. Also relaxed: Mg3 from its first guess, 0.15 eV higher (its largest move is N's 0.20 Å); Mg2 from its first guess, 0.33 eV higher (its largest move is N's 0.22 Å); Mg1, 0.63 eV higher (its largest move is N's 0.25 Å); Mg4 from a pushed guess, 0.86 eV higher; Mg4 from a starting structure with bonded anions, 1.11 eV higher; Mg3 from a starting structure with bonded anions, 1.70 eV higher; Mg2 from a starting structure with bonded anions, 2.00 eV higher; Mg4 from a starting structure with bonded anions, 2.09 eV higher; Mg4 from a starting structure with bonded anions, 2.65 eV higher."]}, "run_times": {"this_property": ["The learned potential PET-OMat, relaxations of a supercell with a vacancy (71 atoms, 4 defect positions): 97 s on 16 vCPUs (AMD EPYC).", "r²SCAN relaxation in a fixed cell, 32 runs (8 k-points): from 29 s (71 atoms, 5 steps) to 4.6 min (71 atoms, spin-polarised, 10 steps) on 16 vCPUs, summing to 44 min.", "r²SCAN single point, 64 runs (71 atoms, spin-polarised): from 20 s to 5.0 min (both of those: 8 k-points) on 16 vCPUs, summing to 62 min.", "r²SCAN single point, 2 runs (18 atoms): 13 s (32 k-points) and 26 s (108 k-points) on 4 vCPUs (Intel Xeon).", "Together these used 29 vCPU-hours.", "Its runs, timed or not, include those on the perfect crystal, but not any shared ones behind its element's energy."]}}